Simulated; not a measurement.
{"formula": "MgMn8Si10O30", "space_group": "P1", "property": "electric field gradients and quadrupole couplings", "method": {"name": "r²SCAN+U (U = 1.7 eV on Mn)", "program": "dft", "known_error": "In our tests on 74 crystals, none a known magnet or with a U, 83 quadrupole couplings lay typically 10% from the measured ones, but small ones can be far off, and in four salts with nearly degenerate d orbitals Fe's Mössbauer splittings were mostly 1.6 to 3 times too large."}, "notes": ["The gradients are for atoms at rest. Vzz is the tensor's principal value of largest size. A coupling is the size of eQVzz/h, for the isotope's tabulated quadrupole moment Q (Stone, IAEA, INDC(NDS)-0833, 2021). A site's number counts its element's sites in the structure's order.", "The gradients are those of the magnetic state, whose order, uneven filling of the orbitals or slight distortion can give a site a gradient or an asymmetry that the structure's symmetry forbids. Where it makes a site's atoms differ, the largest is given. An NQR line leaves out the hyperfine field of that order, which would split it.", "The remaining notes are on the crystal's structure and ground state.", "In our tests on oxides of divalent Mn or Ni, the gap in r²SCAN with a U was mostly too narrow, by up to 1.8 eV.", "r²SCAN+U can choose the wrong magnetic order, or give one to a crystal that really has none."], "caution": "Some of these results are doubtful; see the notes after them.", "values": {"sites": {"Mg": {"Vzz_1e21_V_per_m2": -2.46, "asymmetry": 0.27, "isotope": "25Mg", "quadrupole_coupling_size_MHz": 11.8, "highest_NQR_line_MHz": 3.5}, "Mn1": {"Vzz_1e21_V_per_m2": 5.11, "asymmetry": 0.7, "Vzz_axis": "at 86° to its shortest bond (to O)", "isotope": "55Mn", "quadrupole_coupling_size_MHz": 40.8, "highest_NQR_line_MHz": 11.3}, "Mn2": {"Vzz_1e21_V_per_m2": 2.87, "asymmetry": 0.71, "Vzz_axis": "at 62° to its shortest bond (to O)", "isotope": "55Mn", "quadrupole_coupling_size_MHz": 22.9, "highest_NQR_line_MHz": 6.36}, "Mn3": {"Vzz_1e21_V_per_m2": -3.0, "asymmetry": 0.38, "Vzz_axis": "at 46° to its shortest bond (to O)", "isotope": "55Mn", "quadrupole_coupling_size_MHz": 23.9, "highest_NQR_line_MHz": 6.99}, "Mn4": {"Vzz_1e21_V_per_m2": 3.78, "asymmetry": 0.72, "Vzz_axis": "at 82° to its shortest bond (to O)", "isotope": "55Mn", "quadrupole_coupling_size_MHz": 30.2, "highest_NQR_line_MHz": 8.37}, "Mn5": {"Vzz_1e21_V_per_m2": 4.81, "asymmetry": 0.58, "Vzz_axis": "at 68° to its shortest bond (to O)", "isotope": "55Mn", "quadrupole_coupling_size_MHz": 38.4, "highest_NQR_line_MHz": 10.9}, "Mn6": {"Vzz_1e21_V_per_m2": -4.2, "asymmetry": 0.73, "Vzz_axis": "at 82° to its shortest bond (to O)", "isotope": "55Mn", "quadrupole_coupling_size_MHz": 33.5, "highest_NQR_line_MHz": 9.28}, "Mn7": {"Vzz_1e21_V_per_m2": 5.53, "asymmetry": 0.53, "Vzz_axis": "at 75° to its shortest bond (to O)", "isotope": "55Mn", "quadrupole_coupling_size_MHz": 44.1, "highest_NQR_line_MHz": 12.6}, "Mn8": {"Vzz_1e21_V_per_m2": -5.12, "asymmetry": 0.43, "Vzz_axis": "at 87° to its shortest bond (to O)", "isotope": "55Mn", "quadrupole_coupling_size_MHz": 40.9, "highest_NQR_line_MHz": 11.9}, "Si1": {"Vzz_1e21_V_per_m2": -3.31, "asymmetry": 0.59}, "Si2": {"Vzz_1e21_V_per_m2": -3.26, "asymmetry": 0.68}, "Si3": {"Vzz_1e21_V_per_m2": -2.76, "asymmetry": 0.5}, "Si4": {"Vzz_1e21_V_per_m2": -2.42, "asymmetry": 0.87}, "Si5": {"Vzz_1e21_V_per_m2": -2.21, "asymmetry": 0.91}, "Si6": {"Vzz_1e21_V_per_m2": 2.03, "asymmetry": 0.85}, "Si7": {"Vzz_1e21_V_per_m2": -2.63, "asymmetry": 0.82}, "Si8": {"Vzz_1e21_V_per_m2": -4.04, "asymmetry": 0.68}, "Si9": {"Vzz_1e21_V_per_m2": -3.74, "asymmetry": 0.39}, "Si10": {"Vzz_1e21_V_per_m2": -3.38, "asymmetry": 0.43}, "O1": {"Vzz_1e21_V_per_m2": 5.71, "asymmetry": 0.57, "isotope": "17O", "quadrupole_coupling_size_MHz": 3.53, "highest_NQR_line_MHz": 1.0}, "O2": {"Vzz_1e21_V_per_m2": 5.13, "asymmetry": 0.39, "isotope": "17O", "quadrupole_coupling_size_MHz": 3.18, "highest_NQR_line_MHz": 0.927}, "O3": {"Vzz_1e21_V_per_m2": 8.3, "asymmetry": 0.31, "isotope": "17O", "quadrupole_coupling_size_MHz": 5.14, "highest_NQR_line_MHz": 1.51}, "O4": {"Vzz_1e21_V_per_m2": -4.6, "asymmetry": 0.88, "isotope": "17O", "quadrupole_coupling_size_MHz": 2.85, "highest_NQR_line_MHz": 0.768}, "O5": {"Vzz_1e21_V_per_m2": 5.14, "asymmetry": 0.42, "isotope": "17O", "quadrupole_coupling_size_MHz": 3.18, "highest_NQR_line_MHz": 0.923}, "O6": {"Vzz_1e21_V_per_m2": 5.02, "asymmetry": 0.97, "isotope": "17O", "quadrupole_coupling_size_MHz": 3.11, "highest_NQR_line_MHz": 0.825}, "O7": {"Vzz_1e21_V_per_m2": 4.73, "asymmetry": 0.32, "isotope": "17O", "quadrupole_coupling_size_MHz": 2.93, "highest_NQR_line_MHz": 0.86}, "O8": {"Vzz_1e21_V_per_m2": 3.57, "asymmetry": 0.17, "isotope": "17O", "quadrupole_coupling_size_MHz": 2.21, "highest_NQR_line_MHz": 0.66}, "O9": {"Vzz_1e21_V_per_m2": 3.57, "asymmetry": 0.34, "isotope": "17O", "quadrupole_coupling_size_MHz": 2.21, "highest_NQR_line_MHz": 0.649}, "O10": {"Vzz_1e21_V_per_m2": -6.87, "asymmetry": 0.99, "isotope": "17O", "quadrupole_coupling_size_MHz": 4.25, "highest_NQR_line_MHz": 1.13}, "O11": {"Vzz_1e21_V_per_m2": 4.26, "asymmetry": 0.75, "isotope": "17O", "quadrupole_coupling_size_MHz": 2.63, "highest_NQR_line_MHz": 0.726}, "O12": {"Vzz_1e21_V_per_m2": 4.22, "asymmetry": 0.5, "isotope": "17O", "quadrupole_coupling_size_MHz": 2.61, "highest_NQR_line_MHz": 0.75}, "O13": {"Vzz_1e21_V_per_m2": -4.62, "asymmetry": 0.95, "isotope": "17O", "quadrupole_coupling_size_MHz": 2.86, "highest_NQR_line_MHz": 0.763}, "O14": {"Vzz_1e21_V_per_m2": 4.95, "asymmetry": 0.82, "isotope": "17O", "quadrupole_coupling_size_MHz": 3.07, "highest_NQR_line_MHz": 0.835}, "O15": {"Vzz_1e21_V_per_m2": -6.58, "asymmetry": 0.9, "isotope": "17O", "quadrupole_coupling_size_MHz": 4.07, "highest_NQR_line_MHz": 1.09}, "O16": {"Vzz_1e21_V_per_m2": 9.64, "asymmetry": 0.17, "isotope": "17O", "quadrupole_coupling_size_MHz": 5.97, "highest_NQR_line_MHz": 1.78}, "O17": {"Vzz_1e21_V_per_m2": 7.61, "asymmetry": 0.53, "isotope": "17O", "quadrupole_coupling_size_MHz": 4.71, "highest_NQR_line_MHz": 1.35}, "O18": {"Vzz_1e21_V_per_m2": -6.56, "asymmetry": 0.36, "isotope": "17O", "quadrupole_coupling_size_MHz": 4.06, "highest_NQR_line_MHz": 1.19}, "O19": {"Vzz_1e21_V_per_m2": 8.48, "asymmetry": 0.13, "isotope": "17O", "quadrupole_coupling_size_MHz": 5.25, "highest_NQR_line_MHz": 1.57}, "O20": {"Vzz_1e21_V_per_m2": -6.85, "asymmetry": 0.86, "isotope": "17O", "quadrupole_coupling_size_MHz": 4.24, "highest_NQR_line_MHz": 1.15}, "O21": {"Vzz_1e21_V_per_m2": 9.2, "asymmetry": 0.15, "isotope": "17O", "quadrupole_coupling_size_MHz": 5.7, "highest_NQR_line_MHz": 1.7}, "O22": {"Vzz_1e21_V_per_m2": 9.24, "asymmetry": 0.11, "isotope": "17O", "quadrupole_coupling_size_MHz": 5.72, "highest_NQR_line_MHz": 1.71}, "O23": {"Vzz_1e21_V_per_m2": 8.11, "asymmetry": 0.6, "isotope": "17O", "quadrupole_coupling_size_MHz": 5.02, "highest_NQR_line_MHz": 1.42}, "O24": {"Vzz_1e21_V_per_m2": -7.93, "asymmetry": 0.97, "isotope": "17O", "quadrupole_coupling_size_MHz": 4.91, "highest_NQR_line_MHz": 1.3}, "O25": {"Vzz_1e21_V_per_m2": -7.79, "asymmetry": 0.89, "isotope": "17O", "quadrupole_coupling_size_MHz": 4.82, "highest_NQR_line_MHz": 1.3}, "O26": {"Vzz_1e21_V_per_m2": 4.82, "asymmetry": 0.84, "isotope": "17O", "quadrupole_coupling_size_MHz": 2.98, "highest_NQR_line_MHz": 0.81}, "O27": {"Vzz_1e21_V_per_m2": 7.82, "asymmetry": 0.7, "isotope": "17O", "quadrupole_coupling_size_MHz": 4.84, "highest_NQR_line_MHz": 1.35}, "O28": {"Vzz_1e21_V_per_m2": 6.82, "asymmetry": 0.89, "isotope": "17O", "quadrupole_coupling_size_MHz": 4.22, "highest_NQR_line_MHz": 1.14}, "O29": {"Vzz_1e21_V_per_m2": 4.73, "asymmetry": 0.73, "isotope": "17O", "quadrupole_coupling_size_MHz": 2.93, "highest_NQR_line_MHz": 0.809}, "O30": {"Vzz_1e21_V_per_m2": 8.34, "asymmetry": 0.15, "isotope": "17O", "quadrupole_coupling_size_MHz": 5.16, "highest_NQR_line_MHz": 1.54}}}, "structure": {"cell": {"a": 6.704, "b": 7.435, "c": 11.928, "alpha": 106.17, "beta": 94.16, "gamma": 94.77}, "sites": [["Mg", "1a", -0.0051, 0.0118, 0.0055], ["Mn", "1a", 0.1184, 0.2435, 0.2777], ["Mn", "1a", 0.1393, 0.4562, 0.5699], ["Mn", "1a", 0.1847, 0.6613, 0.854], ["Mn", "1a", 0.3084, 0.8526, 0.1567], ["Mn", "1a", 0.3697, 0.0746, 0.47], ["Mn", "1a", 0.4482, 0.2988, 0.7527], ["Mn", "1a", 0.5158, 0.4838, 0.0359], ["Mn", "1a", 0.5921, 0.7044, 0.336], ["Si", "1a", 0.0376, 0.4154, 0.0369], ["Si", "1a", 0.1159, 0.7011, 0.3843], ["Si", "1a", 0.1623, 0.9056, 0.6498], ["Si", "1a", 0.4743, 0.0521, 0.9582], ["Si", "1a", 0.5825, 0.2372, 0.2189], ["Si", "1a", 0.6262, 0.5047, 0.5585], ["Si", "1a", 0.6843, 0.712, 0.8232], ["Si", "1a", 0.8255, 0.1625, 0.4247], ["Si", "1a", 0.8519, 0.7488, 0.1722], ["Si", "1a", 0.9451, 0.2326, 0.7714], ["O", "1a", 0.0641, 0.1478, 0.4338], ["O", "1a", 0.0749, 0.2791, 0.1165], ["O", "1a", 0.0801, 0.8356, 0.5112], ["O", "1a", 0.1407, 0.4991, 0.3993], ["O", "1a", 0.1383, 0.3671, 0.747], ["O", "1a", 0.2035, 0.7247, 0.6931], ["O", "1a", 0.2232, 0.5679, 0.0344], ["O", "1a", 0.278, 0.9329, 0.9841], ["O", "1a", 0.3011, 0.7943, 0.3314], ["O", "1a", 0.3578, 0.0549, 0.6518], ["O", "1a", 0.3933, 0.1321, 0.2601], ["O", "1a", 0.4303, 0.3682, 0.5688], ["O", "1a", 0.4258, 0.2308, 0.9149], ["O", "1a", 0.5143, 0.5612, 0.854], ["O", "1a", 0.548, 0.4505, 0.2197], ["O", "1a", 0.5918, 0.6177, 0.464], ["O", "1a", 0.6237, 0.127, 0.0826], ["O", "1a", 0.6142, 0.7749, 0.183], ["O", "1a", 0.5974, 0.917, 0.8641], ["O", "1a", 0.6642, 0.9932, 0.4298], ["O", "1a", 0.7031, 0.6531, 0.6842], ["O", "1a", 0.7284, 0.2815, 0.7346], ["O", "1a", 0.7826, 0.2168, 0.299], ["O", "1a", 0.8071, 0.3652, 0.5244], ["O", "1a", 0.8471, 0.5433, 0.0714], ["O", "1a", 0.9016, 0.7495, 0.8965], ["O", "1a", 0.9153, 0.706, 0.2969], ["O", "1a", 0.9621, 0.2542, 0.9137], ["O", "1a", 0.9969, 0.9125, 0.1496], ["O", "1a", 0.9878, 0.0156, 0.7179]], "relaxed_in": "r²SCAN+U (U = 1.7 eV on Mn)", "starting_structure": "a calculated one from the Materials Project"}, "ground_state": {"method": "r²SCAN+U", "program": "dft", "energy_above_hull_meV_per_atom": 46, "magnetic_order": "ferrimagnetic", "kind_of_order_is_decided_in_this_method": false}, "notes_on_the_results": {"notes": ["By Löwdin's projections, Mn1's d orbitals hold 5.23 electrons, and dxy + dx²−y² − (dxz + dyz)/2 − dz² is +0.03, with z along the axis of Vzz; Mn7's d orbitals hold 5.21 electrons, and dxy + dx²−y² − (dxz + dyz)/2 − dz² is +0.04, with z along the axis of Vzz; Mn8's d orbitals hold 4.97 electrons, and dxy + dx²−y² − (dxz + dyz)/2 − dz² is −0.40, with z along the axis of Vzz. These counts move charge from anions to cations, so they compare only between sites with like neighbours, and to about 0.03 electron. A positive imbalance makes Vzz more positive, but uneven p orbitals, which aren't counted, often outweigh it.", "Where the asymmetry is near 1, Vzz's sign and axis say little.", "The remaining notes are on the crystal's structure and ground state.", "The magnetic order is undecided, since the lowest states are too close to rank with confidence.", "The gap depends on the order: in r²SCAN+U and on the same k-points, another state, with opposed spins and no net moment, has a gap that is 0.08 eV wider.", "The electrons with a U may settle in several states, and this is the lowest that a search found in this cell."]}, "run_times": {"this_property": ["r²SCAN+U single point with electric field gradients (49 atoms, 96 k-points, spin-polarised): 5.4 min on 16 vCPUs (AMD EPYC).", "r²SCAN+U single point (49 atoms, 96 k-points, spin-polarised): 7.2 min on 16 vCPUs (AMD EPYC).", "Together these used 3.3 vCPU-hours."]}}